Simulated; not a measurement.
{"formula": "Bi2ZnVO6", "space_group": "P4mm", "property": "altermagnetism and spin splitting", "method": {"name": "r²SCAN+U (U = 1 eV on V)", "program": "dft", "known_error": "Its classing of a given order agreed with a second analysis for all 137 antiferromagnets in our tests, so it is as sure as the calculated order and structure."}, "notes": ["The values leave out spin–orbit coupling.", "The remaining notes are on the crystal's structure and ground state.", "With spin–orbit coupling a gap in r²SCAN+U is usually too narrow, so it needn't be nearer the real one than the gap without.", "r²SCAN+U can choose the wrong magnetic order, or give one to a crystal that really has none.", "A U can give moments to a compound with one d electron that really has none, as it does the metal SrVO₃, and VO₂, whose ions really pair."], "values": {"is_altermagnet": false, "largest_spin_moment_within_a_sphere_μB": 0.71}, "structure": {"cell": {"a": 5.254, "c": 4.845}, "sites": [["Bi", "2c", 0.5, 0, 0], ["Zn", "1a", 0, 0, 0.445], ["V", "1b", 0.5, 0.5, 0.4199], ["O", "1a", 0, 0, 0.8332], ["O", "1b", 0.5, 0.5, 0.768], ["O", "4d", 0.2601, 0.2601, 0.2728]], "relaxed_in": "r²SCAN+U (U = 1 eV on V)", "starting_structure": "a calculated one from the Alexandria database"}, "ground_state": {"method": "r²SCAN+U", "program": "dft", "energy_above_hull_meV_per_atom": 39, "magnetic_order": "antiferromagnetic"}, "notes_on_the_results": {"notes": ["In the calculated order, spins are opposed in all of the V–V pairs at 4.85 Å and in all at 5.25 Å. The real crystal's pattern can be another.", "It isn't an altermagnet, since a translation takes one spin's atoms to the other's, which makes the two spins' bands the same at every k-point. None of the orders that were searched is one."]}}